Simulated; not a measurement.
{"fragment": "CH3OH", "formula": "CH4O", "covered_by": "CH2CHCH2*, 3 in the cell, or 2.7 a nm²", "face": "Mo(321)", "about": "Part of a network of reactions for the thermal atomic layer deposition of Mo on itself. The slab was cut from the crystal at rev-vdW-DF2's lattice (a = 3.149 Å), and is 8.2 Å thick, with its lowest 45% of atoms held. It has narrow (110) terraces, between close-packed steps. In rev-vdW-DF2's tests of this slab with Cl, CO and an adatom, a finer k-mesh than the energies' moved an energy of adsorption by up to 0.02 eV (0.9%), a wider cell (where the site was the same) by 0.010 eV (0.5%), and more held layers by 0.007 eV (0.4%), where the percentages are of those energies' mean size.", "method": "Plane-wave PAW DFT in our DFT code. rev-vdW-DF2 made the structures and vibrations, from starts that learned potentials proposed, and r²SCAN+rVV10, optB88-vdW and RPBE are single points on those structures. optB88-vdW is close kin to rev-vdW-DF2, so their agreement shows little. RPBE has no dispersion, so it binds large fragments too weakly, to the slab and to each other. A star marks what is adsorbed. Energies are electronic, with no zero-point energy unless they say so. PET-MAD ran with D3 dispersion. The slab is Mo66, with its lowest 30 atoms held, in a cell of 1.11 nm² by 25 Å, with a dipole correction. Its k-mesh is 2×2 shifted for structures and 3×3 for energies, which are extrapolated from a Gaussian smearing of 0.2 eV. Each energy had a search for lower electronic states. rev-vdW-DF2's also tested for a magnet, and the other methods have spin only where it found one. In a bond or a structure the slab's atoms are marked (s) and the layer's (l), and z is from the slab's highest atom under the layer alone. Atoms count as bonded within 1.22 times the sum of their covalent radii plus 0.1 Å, and hollows of different stacking aren't told apart. Wavenumbers are with the slab held still, so by the reduced mass the stretch of a bond to one of its atoms is too low, by up to about half where that atom is much the lighter. The layer is held still too, so the stretch of a heavy atom's bond to one of its light atoms can be several times too low. The layer's copies are spectators, and whatever the equation names is added to them. Every structure has that same count, which stay whole on the slab but are arranged anew, and its energy is taken against the layer alone, as its own search arranged it, which needn't be the lowest way. What is added can squeeze the spectators into the rest of a small cell, which can cost more than on a wide face at this coverage. Only a metal atom that is added, bare or in a complex, may bond to spectators, and not if one of its ligands is their like. Any other bond to one counts as another species, and so as another step. Whether such a layer would form, or last at a process's temperature, isn't tested here.", "the_layer_alone_in_rev-vdW-DF2": {"copies_by_their_bonds": {"C to 1 Mo; C to 2 Mo; C to 3 Mo; H to 1 Mo (×2)": 3}}, "known_errors": ["Against 9 binding energies of H, O and small molecules on Ru, Rh and Ir, derived from measurements, the mean absolute error was 0.33 eV (29% of the mean size) in rev-vdW-DF2, 0.49 (43%) in r²SCAN+rVV10, 0.33 (29%) in optB88-vdW and 0.29 (25%) in RPBE. In rev-vdW-DF2, all of them were too strong. RPBE's error is mostly that of NH₃ and two alkanes, which it binds too weakly or not at all. In rev-vdW-DF2, 7 differences between them of over 0.2 eV (0.61 on average) were 25% off, and 100% had the right sign. So rev-vdW-DF2 missed our pass mark (0.2 eV and 25%, with differences under 50% off and 85% right in sign). Trends between faces are barely tested. No measured case had a halogen, a precursor or a large ligand, or was on Mo or a compound.", "That check is of clean faces. Among spectators only two values were checked, water's binding among O on Ru and CO's barrier to burning among O on Rh (with 0.44 of a layer, against the measured 0.5), and the mean absolute error was 0.18 eV (20% of the mean size) in rev-vdW-DF2, 0.33 (37%) in r²SCAN+rVV10, 0.18 (21%) in optB88-vdW and 0.27 (30%) in RPBE. These are too few for a pass.", "A lower arrangement may exist. A fragment that is no step's reactant has seldom had such a start.", "Of 161 random states and tops on covered faces, a search twice as long from another seed found one lower by over 0.1 eV for 29 (18%), by 1.12 eV at most, and only a higher one for 25. It found one for 1 of the 2 that had none.", "In 14 random cases with no spin in the narrower cells, VASP's r²SCAN+rVV10 gave the saddles' heights over their two ends within 0.008 eV of this program's on average (1.0% of their mean size), and 0.04 eV at worst."], "search": "The learned potential PET-MAD relaxed 68 starts, and then 32 changes to the lowest. Another learned potential relaxed the lowest again. DFT relaxed 5 of the proposed structures.", "reaction": "CH3OH(g) → CH3OH*", "its_energy_eV": {"covered": {"rev-vdW-DF2": -0.74, "r²SCAN+rVV10": -0.88, "optB88-vdW": -0.77, "RPBE": 0.11, "range": "0.99 eV, 158% of their mean size (0.14 eV without RPBE)", "signs": "differ, but only by RPBE's"}, "clean": {"rev-vdW-DF2": -1.04, "r²SCAN+rVV10": -1.2, "optB88-vdW": -1.05, "RPBE": -0.45}}, "rise_from_the_clean_face_eV": {"rev-vdW-DF2": 0.3, "r²SCAN+rVV10": 0.32, "optB88-vdW": 0.27, "RPBE": 0.56, "range": "0.29 eV, 80% of their mean size (0.05 eV without RPBE)", "signs": "agree"}, "in_rev-vdW-DF2": {"bonded": "O to 2 Mo", "bonded_on_the_clean_face": "O to 2 Mo", "bonds_to_the_slab_Å": {"O5–Mo(s)": [2.35, 2.44]}, "own_bonds_Å": {"C1–H2": 1.09, "C1–H3": 1.1, "C1–H4": 1.1, "C1–O5": 1.45, "O5–H6": 1.01}, "bader_charge_e": -0.06, "bader_charges_e": {"C1": 0.44, "H2": 0.04, "H3": 0.03, "H4": 0.03, "O5": -1.13, "H6": 0.53}, "work_function_eV": {"the_layer_alone": 3.6, "with_it": 3.19}, "wavenumbers_cm-1": "103 129 172 190 238 282 479 913 1046 1121 1230 1400 1432 1438 2905 2952 3027 3064", "to_the_nearest_spectators_Å": ["H2–H(l) 2.16", "H6–H(l) 2.19", "O5–C(l) 3.12"], "structure_Å": "C1 0.00 0.00 2.86; H2 -0.56 -0.75 3.43; H3 1.07 -0.09 3.08; H4 -0.35 1.01 3.11; O5 -0.24 -0.25 1.45; H6 0.23 0.43 0.86; Mo(s) -2.26 -0.32 0.09; Mo(s) -0.06 -2.08 -0.01; H(l) -2.55 -1.28 2.78; H(l) 1.11 2.39 1.26; C(l) 0.73 -3.17 1.92"}, "run_times": ["a search for a fragment's layers with the learned potential PET-MAD (162 atoms): 6,556 s on 16 vCPUs (AMD EPYC).", "anneals by molecular dynamics, and relaxations with a learned potential, and not DFT (90 atoms): 117 s on one shared H100.", "relaxations with a learned potential, and not DFT, 2 runs (90 to 96 atoms): 1 to 4 s each on one shared H100.", "rev-vdW-DF2 relaxation of a slab in our DFT code, 9 runs (90 to 96 atoms): 168 to 575 s each on 16 vCPUs (AMD EPYC, Intel Xeon).", "rev-vdW-DF2 single point on a slab in our DFT code, with a search for lower electronic states, 5 runs (90 to 96 atoms): 73 to 850 s each on 16 vCPUs (AMD EPYC, Intel Xeon).", "a search for a fragment's poses with the learned potential PET-MAD (72 atoms): 202 s on 16 vCPUs (Intel Xeon).", "a search for a fragment's poses among spectators with the learned potential PET-MAD (96 atoms): 334 s on 16 vCPUs (Intel Xeon).", "r²SCAN+rVV10 single point on a slab in our DFT code, with a search for lower electronic states, 2 runs (90 to 96 atoms): 221 to 481 s each on 16 vCPUs (Intel Xeon).", "optB88-vdW single point on a slab in our DFT code, with a search for lower electronic states, 2 runs (90 to 96 atoms): 55 to 220 s each on 16 vCPUs (AMD EPYC, Intel Xeon).", "RPBE single point on a slab in our DFT code, with a search for lower electronic states, 2 runs (90 to 96 atoms): 47 to 177 s each on 16 vCPUs (AMD EPYC, Intel Xeon).", "rev-vdW-DF2 force constants of an adsorbate by finite differences in our DFT code (96 atoms): 1,346 s on 16 vCPUs (Intel Xeon)."]}